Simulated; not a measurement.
{"formula": "C3H5N5O6", "space_group": "P-1", "property": "band gap under pressure", "method": {"name": "r²SCAN+rVV10, from cells of slightly less and more volume with the shape and atoms relaxed, at 0 K", "program": "dft", "known_error": "In our tests of r²SCAN on nine mostly stiff crystals without moments, the gap's dE/d ln V was on average 1.0 eV from the measured one and its dE/dP 7 meV per GPa, though a soft crystal's error per GPa can be many times that."}, "notes": ["Its molecules, chains or layers are only weakly bound to one another, so the modulus, and any slope per GPa, is rough.", "The remaining notes are on the crystal's structure and ground state.", "In a crystal of molecules, the gap in r²SCAN+rVV10 was typically 35 to 45% narrower than by G₀W₀ in our tests."], "values": {"gap_slope_with_pressure_meV_per_GPa": -60.3, "gap_slope_with_log_volume_eV": 1.24, "least_direct_gap_slope_with_log_volume_eV": 1.11, "hydrostatic_bulk_modulus_GPa": 20.5}, "structure": {"cell": {"a": 6.521, "b": 7.966, "c": 8.424, "alpha": 63.09, "beta": 84.7, "gamma": 66.86}, "sites": [["C", "2i", 0.0467, 0.0063, 0.2577], ["C", "2i", 0.1547, 0.1055, 0.1044], ["C", "2i", 0.3214, 0.2853, 0.9338], ["H", "2i", 0.196, 0.4172, 0.1709], ["H", "2i", 0.2145, 0.2826, 0.4798], ["H", "2i", 0.3583, 0.4305, 0.4505], ["H", "2i", 0.4054, 0.3879, 0.8664], ["H", "2i", 0.4607, 0.2448, 0.3857], ["O", "2i", 0.08, 0.6997, 0.501], ["O", "2i", 0.1946, 0.5013, 0.2306], ["O", "2i", 0.2606, 0.7037, 0.846], ["O", "2i", 0.2789, 0.9606, 0.604], ["O", "2i", 0.309, 0.1714, 0.8623], ["O", "2i", 0.3641, 0.724, 0.3514], ["N", "2i", 0.1631, 0.8035, 0.3751], ["N", "2i", 0.1722, 0.8839, 0.7287], ["N", "2i", 0.1972, 0.0515, 0.9762], ["N", "2i", 0.2291, 0.2537, 0.0823], ["N", "2i", 0.3146, 0.3533, 0.3985]], "relaxed_in": "r²SCAN+rVV10", "starting_structure": "a measured one from the Crystallography Open Database"}, "ground_state": {"method": "r²SCAN+rVV10", "program": "dft", "energy_above_hull_meV_per_atom": 639, "band_gap_eV": 2.81, "magnetic_order": "none"}, "notes_on_the_results": {"notes": ["With 2% less and more volume (steps of 0.02 in ln V), and the shape and atoms relaxed, the pressure changes by +0.44 and −0.38 GPa, which is a bulk modulus of 20.5 GPa. Each 1% of volume changes a by 0.25%, b by 0.28% and c by 0.46%, and the angles too.", "The r²SCAN+rVV10 gap changes by −25 meV when squeezed and by +25 meV when stretched, so dE/d ln V is 1.24 eV and dE/dP is −60.3 meV per GPa.", "The least direct gap changes by −23 meV when squeezed and by +22 meV when stretched, so its dE/d ln V is 1.11 eV and its dE/dP is −54.3 meV per GPa."]}, "run_times": {"this_property": ["r²SCAN+rVV10 relaxation in a fixed cell, 11 runs (38 atoms, 120 k-points): from 22 s (7 steps) to 1.8 min (9 steps) on 16 vCPUs, summing to 12 min.", "r²SCAN+rVV10 single point with band energies, 3 runs (38 atoms, 36 k-points): from 9 s (bands at 39 k-points) to 21 s (bands at 79 k-points) on 16 vCPUs (Intel Xeon), summing to 44 s.", "Together these used 3.3 vCPU-hours."]}}